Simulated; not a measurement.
{"formula": "BiNi2O4", "space_group": "Fd-3m", "property": "relaxed structure and formation energy", "method": {"name": "r²SCAN", "program": "dft", "known_error": "On oxides and halides in our tests, it missed measured formation enthalpies by 0.07 eV per atom and volumes by 1% on average. Its competing phases and elements may have used any of our builds. Put on one zero, their energies agreed within 0.13 meV per atom in nine of ten, but about one magnetic run in fifty ended in another state."}, "notes": ["A learned potential took the relaxation's first steps, and DFT finished it. No distortion of lower symmetry was looked for, except any that an order of spins or orbitals brings, so the crystal may be unstable against one.", "The values with spin–orbit coupling rest on a further run, with no atom moved and the spins started along c. All the others leave it out. In our tests on four compounds of Pb, formation energies lay 0.12 eV per atom below measured enthalpies on average without the coupling, and 0.03 below with it.", "The hull is built from a list of measured and predicted phases of these elements, in the same method. Most of those were relaxed by a learned potential and then loosely by DFT, which in a few left the potential's cell as it was.", "In our tests the cohesive energies of 22 transition metals missed by 0.4 eV per atom on average, and a compound carries its elements' errors in proportion.", "Without spin–orbit coupling, which lowers free atoms of Tl, Pb, Bi and Po, the cohesive energy is too high.", "The states at the Fermi level are averaged over about 0.1 eV.", "Without a U, r²SCAN can turn an insulating oxide or halide with moments into a metal.", "r²SCAN can give a metal moments that are too large, or that the real one lacks, and can choose the wrong order."], "caution": "Some of these results are doubtful; see the notes after them.", "values": {"formation_energy_eV_per_atom": -1.104, "energy_above_hull_meV_per_atom": 87, "cohesive_energy_eV_per_atom": 4.38, "band_gap_eV": 0.0, "states_at_fermi_level_per_eV_per_atom": 0.31, "unenhanced_sommerfeld_coefficient_mJ_per_K2_per_mol_of_atoms": 0.73, "density_g_per_cm3": 7.76, "volume_Å3_per_atom": 11.94, "magnetic_order": "ferromagnetic", "kind_of_order_is_decided_in_this_method": false, "net_moment_μB_per_formula_unit": 3.08, "formation_energy_with_spin_orbit_eV_per_atom": -1.045, "band_gap_with_spin_orbit_eV": 0.0, "states_at_fermi_level_with_spin_orbit_per_eV_per_atom": 0.31, "dimensions_of_bonding": 3, "is_polar": false, "nearest_neighbours_Å": {"Ni–O": 2.05, "Bi–O": 2.14}, "neighbours": {"Bi": "4 O at 2.14 Å [BiO₄ tetrahedron]", "Ni": "6 O at 2.05 Å [NiO₆ octahedron, angles 82 to 98°]", "O": "3 Ni at 2.05 Å and 1 Bi at 2.14 Å"}, "shortest_distances_of_other_pairs_Å": {"Ni–Ni": 3.09, "Bi–Ni": 3.62, "Bi–Bi": 3.79}, "lowest_mixture_of_other_formulas": [{"formula": "Ni3O4", "space_group": "Fd-3m", "share_of_atoms": 0.375, "formation_energy_eV_per_atom": -1.127, "structure_is_by_analogy": true}, {"formula": "Bi2O3", "space_group": "P2_1/c", "share_of_atoms": 0.357, "formation_energy_eV_per_atom": -1.284, "structure_is_from": "the Materials Project"}, {"formula": "Ni7O8", "space_group": "Fm-3m", "share_of_atoms": 0.268, "formation_energy_eV_per_atom": -1.158, "structure_is_from": "our own calculations"}], "energy_above_that_mixture_meV_per_atom": 87}, "structure": {"origin_choice": 2, "cell": {"a": 8.743}, "sites": [["Bi", "8a", 0.125, 0.125, 0.125], ["Ni", "16d", 0.5, 0.5, 0.5], ["O", "32e", 0.2666, 0.2666, 0.2666]], "relaxed_in": "r²SCAN", "before_relaxation": {"source": "a calculated one from the Open Quantum Materials Database", "space_group": "Fd-3m", "origin_choice": 2, "cell": {"a": 8.76}, "sites": [["Bi", "8a", 0.125, 0.125, 0.125], ["Ni", "16d", 0.5, 0.5, 0.5], ["O", "32e", 0.2654, 0.2654, 0.2654]]}}, "notes_on_the_results": {"notes": ["Through its 4 O, Bi shares corners with 12 Ni. Through its 6 O, Ni shares edges with 6 Ni, and corners with 6 Bi.", "The formation energy is relative to rhombohedral Bi, ferromagnetic fcc Ni and O₂ molecules.", "Another structure of this formula, one built by analogy with a form of BiPd₂O₄, in space group P-1, lies 66 meV per atom below the crystal. That structure has a formation energy of −1.170 eV per atom and 11.2 Å³ per atom, and is listed with 14 atoms in its primitive cell. On its own mesh of k-points, that structure's gap is zero in r²SCAN (a full calculation may find another magnetic order, and a gap that differs by about 1 eV).", "The magnetic order is undecided, since the lowest states are too close to rank with confidence."]}, "run_times": {"relaxation_and_ground_state": ["The learned potential PET-OMat, first guess at the structure, which DFT may not use (14 atoms): 8 s on 4 vCPUs (Intel Xeon).", "r²SCAN single point, 2 runs (14 atoms, spin-polarised): 9 s (4×4×4 k-mesh) and 30 s (8×8×8 k-mesh) on 4 vCPUs (Intel Xeon).", "r²SCAN relaxation (14 atoms, 6×6×6 k-mesh, spin-polarised, 6 steps): 9 s on 16 vCPUs (AMD EPYC).", "r²SCAN single point, 9 runs: from 3 s (14 atoms, 5×5×5 k-mesh, light settings) to 62 s (28 atoms, 256 k-points, spin-polarised) on 4 vCPUs, summing to 3.1 min.", "r²SCAN relaxation (28 atoms, 108 k-points, spin-polarised, 5 steps): 28 s on 16 vCPUs (AMD EPYC).", "r²SCAN single point with band energies, 3 runs (14 atoms, 8×8×8 k-mesh, spin-polarised): from 23 s (bands at 35 k-points) to 32 s (bands at 7 k-points) on 4 vCPUs, summing to 82 s.", "r²SCAN single point with density of states (14 atoms, 5×5×5 k-mesh, 10×10×10 k-mesh for the density of states, spin-polarised): 16 s on 4 vCPUs (Intel Xeon 6975P-C).", "r²SCAN+SOC single point with density of states (14 atoms, 5×5×5 k-mesh, 10×10×10 k-mesh for the density of states): 74 s on 16 vCPUs (AMD EPYC).", "Together these used 52 vCPU-minutes."]}}